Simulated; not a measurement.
{"formula": "Li2CuNiO4", "space_group": "C2/c", "property": "relaxed structure and formation energy", "method": {"name": "r²SCAN+U (U = 2.4 eV on Ni)", "program": "dft", "known_error": "On oxides and halides with a U in our tests, it missed measured formation enthalpies by 0.03 eV per atom and volumes by 1% on average. Its competing phases and elements may have used any of our builds. Put on one zero, their energies agreed within 0.13 meV per atom in nine of ten, but about one magnetic run in fifty ended in another state."}, "notes": ["A learned potential took the relaxation's first steps, and DFT finished it. No distortion of lower symmetry was looked for, except any that an order of spins or orbitals brings, so the crystal may be unstable against one.", "The hull is built from a list of measured and predicted phases of these elements, in the same method. Most of those were relaxed by a learned potential and then loosely by DFT, which in a few left the potential's cell as it was.", "The energies of the metals with a U, and of O₂, F₂ and Cl₂, each have a shift that is fitted to measured formation enthalpies.", "A label such as Li1 counts that element's sites, in the structure's order.", "The formation energy is relative to bcc Li, fcc Cu, Ni's fitted energy and O₂'s fitted energy.", "r²SCAN binds monovalent Cu in oxides too weakly against divalent Cu and the metal, by about 0.1 eV for each Cu atom in our test against measurement. So it makes Cu₂O unstable against CuO and Cu, though the real one is stable.", "In our tests on oxides, the gap in r²SCAN with a U missed measured ones by 0.5 eV on average, and was about as often too wide as too narrow.", "r²SCAN+U can choose the wrong magnetic order, or give one to a crystal that really has none."], "caution": "Some of these results are doubtful; see the notes after them.", "structure": {"cell": {"a": 8.095, "b": 7.77, "c": 5.938, "beta": 131.25}, "sites": [["Li", "4a", 0, 0, 0], ["Li", "4c", 0.25, 0.25, 0], ["Cu", "4d", 0.25, 0.25, 0.5], ["Ni", "4b", 0, 0.5, 0], ["O", "8f", 0.0493, 0.2611, 0.5512], ["O", "8f", 0.2233, 0.4835, 0.431]], "relaxed_in": "r²SCAN+U (U = 2.4 eV on Ni)", "before_relaxation": {"source": "a calculated one from the Alexandria database", "space_group": "C2/c", "cell": {"a": 8.186, "b": 7.865, "c": 6.01, "beta": 130.93}, "sites": [["Li", "4a", 0, 0, 0], ["Li", "4c", 0.25, 0.25, 0], ["Cu", "4d", 0.25, 0.25, 0.5], ["Ni", "4b", 0, 0.5, 0], ["O", "8f", 0.0499, 0.2609, 0.5535], ["O", "8f", 0.2223, 0.4838, 0.4292]]}}, "values": {"formation_energy_eV_per_atom": -1.395, "energy_above_hull_meV_per_atom": 38, "band_gap_eV": 0.59, "gap_is_direct": false, "least_direct_gap_eV": 0.93, "density_g_per_cm3": 4.73, "volume_Å3_per_atom": 8.78, "magnetic_order": "antiferromagnetic", "kind_of_order_is_decided_in_this_method": false, "net_moment_μB_per_formula_unit": 0.0, "dimensions_of_bonding": 3, "is_polar": false, "nearest_neighbours_Å": {"Cu–O": 1.84, "Ni–O": 1.88, "Li–O": 2.0}, "neighbours": {"Li1": "6 O (2 at 2.00, 2 at 2.05 and 2 at 2.54 Å) [LiO₆ octahedron, uneven bonds, angles 80 to 100°]", "Li2": "6 O (2 at 2.01, 2 at 2.09 and 2 at 2.24 Å) [LiO₆ octahedron, uneven bonds, angles 79 to 101°]", "Cu": "6 O (4 at 1.84 and 2 at 2.48 Å) [CuO₄ square]", "Ni": "6 O (2 at 1.88, 2 at 1.93 and 2 at 2.10 Å) [NiO₆ octahedron, uneven bonds, angles 82 to 98°]", "O1": "2 Cu at 1.84 and 2.48 Å, 1 Ni at 1.88 Å and 3 Li (1 at 2.01, 1 at 2.05 and 1 at 2.24 Å)", "O2": "1 Cu at 1.84 Å, 2 Ni at 1.93 and 2.10 Å and 3 Li (1 at 2.00, 1 at 2.09 and 1 at 2.54 Å)"}, "shortest_distances_of_other_pairs_Å": {"Li–Li": 2.81, "Li–Cu": 2.81, "Li–Ni": 2.81, "Cu–Ni": 2.81, "Ni–Ni": 2.97, "Cu–Cu": 3.06}, "lowest_mixture_of_other_formulas": [{"formula": "LiCuO2", "space_group": "P2_1/c", "share_of_atoms": 0.5, "formation_energy_eV_per_atom": -1.354, "structure_is_from": "OQMD"}, {"formula": "Li2NiO3", "space_group": "C2/m", "share_of_atoms": 0.375, "formation_energy_eV_per_atom": -1.604, "structure_is_from": "the Materials Project"}, {"formula": "NiO", "space_group": "Fm-3m", "share_of_atoms": 0.125, "formation_energy_eV_per_atom": -1.234, "structure_is_from": "the Materials Project"}], "energy_above_that_mixture_meV_per_atom": 38}, "notes_on_the_results": {"notes": ["Through its 6 O, Li1 shares edges with 6 Li, 4 Cu and 2 Ni, and corners with 6 Ni. Through its 6 O, Li2 shares edges with 6 Li, 2 Cu and 4 Ni, and corners with 6 Cu. Through its 6 O, Cu shares edges with 6 Li, 2 Cu and 4 Ni, and corners with 6 Li. Through its 6 O, Ni shares edges with 6 Li, 4 Cu and 2 Ni, and corners with 6 Li.", "Another structure of this formula, one from the Materials Project in space group C2/c too, with much the same sites but 4% smaller in volume, lies 19 meV per atom below the crystal. That structure has a formation energy of −1.414 eV per atom and 8.4 Å³ per atom, and is listed with 16 atoms in its primitive cell. On its own mesh of k-points, that structure's gap is 0.8 eV in r²SCAN+U (a full calculation may find another magnetic order, and a gap that differs by about 1 eV).", "The magnetic order is undecided, since the lowest states are too close to rank with confidence.", "The gap depends on the order: in r²SCAN+U and on the same k-points, another state, with a net moment of 1.0 μB per formula unit, has a gap that is 0.20 eV narrower.", "Occupations of the d shells' natural orbitals, out of 1 for each spin, with U = 2.4 eV on Ni: Ni, majority 1.00 × 3, 0.99, 0.62 and minority 1.00, 0.99 × 2, 0.36, 0.23.", "The electrons with a U may settle in several states, and this is the lowest that a search found in this cell.", "The band gap is indirect, from Γ to a point near k = (0.11, 0.76, 0.15). The least direct gap lies at a point near k = (0.13, 0.54, −0.17). Here k is in the reciprocal axes of the conventional cell."]}, "run_times": {"relaxation_and_ground_state": ["The learned potential PET-OMat, first guess at the structure, which DFT may not use (16 atoms): 9 s on 4 vCPUs (AMD EPYC).", "r²SCAN+U single point, 10 runs (16 atoms): from 12 s (100 k-points, light settings) to 25 s (4×4×4 k-mesh, spin-polarised) on 4 vCPUs (Intel Xeon), summing to 3.2 min.", "r²SCAN+U single point, 10 runs (spin-polarised): from 9 s (16 atoms, 100 k-points, light settings) to 40 s (64 atoms, 24 k-points, light settings) on 16 vCPUs, summing to 3.7 min.", "r²SCAN+U search for the lowest filling of the orbitals, 3 runs (16 atoms, 16 k-points, spin-polarised, light settings): 18 to 23 s each on 4 vCPUs (Intel Xeon), summing to 62 s.", "r²SCAN+U relaxation (16 atoms, 128 k-points, spin-polarised, 8 steps): 44 s on 16 vCPUs (Intel Xeon).", "r²SCAN+U single point with band energies, 3 runs (16 atoms, 294 k-points, spin-polarised): from 23 s (bands at 60 k-points) to 45 s (bands at 456 k-points) on 16 vCPUs (Intel Xeon), summing to 1.7 min.", "Together these used 1.9 vCPU-hours."]}}